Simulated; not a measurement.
{"formula": "PrB3O6", "space_group": "C2/c", "property": "surface energy and band edges", "of": {"face": "(1 0 -1)", "termination": "2 O, with B at 0.22 Å beneath it as cut"}, "method": {"name": "r²SCAN on a slab, with HSE06 for the band edges that are marked so", "program": "our DFT code", "known_error": "In our tests on ten faces, ionisation energies were on average 0.4 eV off in HSE06 and 0.8 in r²SCAN, and up to 1.1 and 1.7 too low (MgO), and seven faces' affinities 0.3 and 0.4 eV off on average, and up to 0.9 and 1.2; the surface energy is untested."}, "notes": ["The band edges are the crystal's own, and leave out the face's states in the gap.", "The cut breaks 12.4 Pr–O (2.58 to 2.59 Å) bonds per nm², for the two new faces together.", "The band edges leave out the 4f levels of Pr, which may really lie in the gap and set the ionisation energy or the affinity.", "The slab is bare and stoichiometric. A learned potential (PET-OMat) chose its cut and starting positions, from which r²SCAN relaxed it, with its middle held. A reconstruction may have been missed.", "The remaining notes are on the crystal's structure and ground state.", "Pr is calculated as trivalent, with its 4f electrons held in the core, so their moment and levels are left out. Its PAW file is pslibrary's, regenerated with an added f projector that was set by agreement with VASP.", "Pr's filled 4f level can really lie above the anions' bands, and narrow the gap greatly.", "The gap in r²SCAN is usually too narrow, unless a real 4f level lies inside it."], "caution": "Some of these results are doubtful; see the notes after them.", "structure": {"cell": {"a": 9.852, "b": 8.141, "c": 6.421, "beta": 126.71}, "sites": [["Pr", "4e", 0, 0.1981, 0.25], ["B", "4e", 0, 0.7787, 0.25], ["B", "8f", 0.2257, 0.4319, 0.0826], ["O", "8f", 0.1025, 0.3122, 0.9915], ["O", "8f", 0.1058, 0.1128, 0.7135], ["O", "8f", 0.2009, 0.414, 0.4998]], "relaxed_in": "r²SCAN", "starting_structure": "a measured one from the Crystallography Open Database", "slab": {"atoms": 120, "thickness_A": 19.2, "surface_cell": {"a": 7.92, "b": 8.14, "gamma": 90.0}}}, "values": {"surface_energy_J_per_m2": 0.54, "ionisation_energy_eV": 6.95, "electron_affinity_eV": 0.77, "ionisation_energy_hse06_eV": 7.81, "electron_affinity_hse06_eV": 0.47, "gap_at_face_eV": 5.29, "filled_surface_states_above_valence_top_eV": 0.34, "empty_surface_states_below_conduction_bottom_eV": 0.55, "tensile_surface_stress_averaged_over_directions_N_per_m": 1.8, "outer_atoms_move_out_from_slab_middle_A": {"O": -0.11}}, "ground_state": {"method": "r²SCAN", "program": "our DFT code", "energy_above_hull_meV_per_atom": 0, "magnetic_order_without_4f_moments": "none"}, "notes_on_the_results": {"notes": ["The lowest of the face's empty states lies only 1.32 eV under the vacuum level, and so may reach well outside the face.", "The gap is wider than any in our tests, so the band edges may be off by more than in those."]}, "run_times": {"this_property": ["The learned potential PET-OMat, first guess at the structure, which DFT may not use (20 atoms): 10 s on 4 vCPUs (AMD EPYC).", "The learned potential PET-OMat, screening and relaxations of candidate slabs, 3 runs (at most 128 atoms): from 3.6 min (1 face) to 13 min (13 faces) on 16 vCPUs (AMD EPYC), summing to 22 min.", "Our DFT code, r²SCAN relaxation in a fixed cell, 6 runs (cell with vacuum): from 25 s (40 atoms, 9 k-points, 9 steps) to 1.7 min (120 atoms, 6 k-points, 5 steps) on 16 vCPUs (Intel Xeon), summing to 5.2 min.", "Our DFT code, r²SCAN single point, 7 runs (cell with vacuum): from 21 s (60 atoms, 12 k-points) to 44 s (80 atoms, 9 k-points) on 16 vCPUs (Intel Xeon), summing to 3.2 min.", "Our DFT code, r²SCAN single point, 5 runs: from 14 s (20 atoms, 80 k-points) to 29 s (60 atoms, 4 k-points, cell with vacuum) on 4 vCPUs (Intel Xeon), summing to 99 s.", "Our DFT code, r²SCAN single point with band energies, 3 runs (cell with vacuum): from 39 s (60 atoms, 16 k-points, bands at 20 k-points) to 93 s (120 atoms, 9 k-points, bands at 16 k-points) on 16 vCPUs (Intel Xeon), summing to 3.4 min.", "Our DFT code, r²SCAN single point with band energies, 2 runs (20 atoms, bands at 1 k-point): 7 s (3×3×3 k-mesh) and 9 s (45 k-points) on 4 vCPUs (Intel Xeon).", "Our DFT code, HSE06 single point with band energies (20 atoms, 3×3×3 k-mesh, bands at 3 k-points): 71 s on 16 vCPUs (Intel Xeon).", "Our DFT code, HSE06 single point, 3 runs (4 k-points, cell with vacuum): from 3.0 min (40 atoms) to 40 min (80 atoms) on 16 vCPUs, summing to 49 min.", "Together these used 22 vCPU-hours.", "These runs were for 3 cuts of its faces together."]}}